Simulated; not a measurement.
{"formula": "Th3Ni3Sn4", "space_group": "I-43d", "property": "orbital make-up of the electronic states", "method": {"name": "r²SCAN, with Löwdin's projections of the states", "program": "our DFT code", "known_error": "In our tests on 61 crystals, our DFT code and VASP agreed within 0.05 eV on a centre and 1 point on a share nine times in ten, but another choice of orbitals often changes a share by 10 to 60% of itself, and typically moves a centre by 0.1 eV, or by 0.3 for an early metal's d and 0.7 for a metal's p."}, "notes": ["Our DFT code projects the states on free atoms' orbitals, made orthogonal by Löwdin's method, and our own script averages over energy, so counts and shares are approximate.", "A shell's centre is the mean energy of the middle 80% of its filled states, over all its element's atoms, and its marks are the means around their 10% and 90% points. Its count includes its share of the bonds, so a formally empty shell has one too.", "Energies are from the Fermi level, and states are counted down to −12 eV, or −17 for Th 6d, Sn 5s and Sn 5p. A shell may have gaps between its marks, so its centre is a mean and needn't be a level. Weight in a distant band can pull a mark far out, and the centre too.", "Densities of states are of both spins, and are converged to about 5%, except beside narrow peaks and in dips. Those at the Fermi level are averaged over about 0.1 eV, so beside a steep edge they take in its tail.", "The rest of the states lies in shells that aren't named, such as most elements' outer s, or in no orbital, as between the atoms. Most metals' empty p shells aren't projected on, so their neighbours' counts and shares take in part of that weight.", "The d shell of Th is wide enough to take in part of the neighbours' states, so its weight in the filled states and at the Fermi level can be too high.", "The f shell of Th is empty in the free atom, so its count is mixed in from other states, and its weight in the filled states and at the Fermi level depends much on the projection.", "These states are calculated without spin–orbit coupling, which would split Sn 5p, Th 5f and Th 6d."], "structure": {"cell": {"a": 9.656}, "sites": [["Th", "12a", 0.375, 0, 0.25], ["Ni", "12b", 0.875, 0, 0.25], ["Sn", "16c", 0.0768, 0.0768, 0.0768]], "relaxed_in": "r²SCAN", "starting_structure": "a calculated one from the Materials Project"}, "values": {"filled_shells": {"Th 6d": {"electrons_per_atom": 3.0, "centre_eV": -2.35, "lower_mark_eV": -6.6, "upper_mark_eV": -0.4}, "Th 5f": {"electrons_per_atom": 0.5, "centre_eV": -1.43, "lower_mark_eV": -3.8, "upper_mark_eV": -0.2}, "Ni 3d": {"electrons_per_atom": 8.9, "centre_eV": -1.8, "lower_mark_eV": -2.8, "upper_mark_eV": -0.8}, "Sn 5s": {"electrons_per_atom": 1.4, "centre_eV": -7.36, "lower_mark_eV": -8.5, "upper_mark_eV": -3.8}, "Sn 5p": {"electrons_per_atom": 2.7, "centre_eV": -2.31, "lower_mark_eV": -4.5, "upper_mark_eV": -0.4}}, "states_at_the_fermi_level_per_eV_per_atom": 1.08, "mean_states_per_eV_per_atom_in_ranges_from_the_fermi_level": {"−1.5 to 0 eV": 1.05, "−0.3 to 0 eV": 0.84, "0 to 0.3 eV": 0.65, "0 to 1.5 eV": 0.32}, "shares_at_the_fermi_level_percent": {"Sn 5p": 35, "Th 6d": 25, "Ni 3d": 22, "Th 5f": 12, "Sn 5s": 2, "the rest": 6}, "states_at_the_fermi_level_per_eV_per_atom_of_its_element": {"Th 6d": 0.88, "Th 5f": 0.41, "Ni 3d": 0.78, "Sn 5s": 0.042, "Sn 5p": 0.94}}, "ground_state": {"method": "r²SCAN", "program": "our DFT code", "energy_above_hull_meV_per_atom": 20, "magnetic_order": "none"}, "notes_on_the_results": {"notes": ["Within 1.5 eV of the Fermi level the density of states, per eV and atom and averaged over about 0.1 eV, is highest (1.85) at the lower end of that range. Unaveraged, it is under 0.002, as in a gap or a very light band, from about +0.66 to +1.06 eV."]}, "run_times": {"this_property": ["Our DFT code, r²SCAN single point with density of states (20 atoms, 5×5×5 k-mesh, 10×10×10 k-mesh for the density of states): 67 s on 16 vCPUs (AMD EPYC)."]}}